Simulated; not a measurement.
{"formula": "LaInO3", "space_group": "Pnma", "property": "the band gap in the modified Becke–Johnson potential, a semilocal stand-in for a hybrid", "method": {"name": "the mBJ potential, starting from the crystal as relaxed in r²SCAN", "program": "VASP 6.6.1", "in_general": "Tran and Blaha's potential (2009) is made for gaps. It is self-consistent on the ground state's structure and magnetic order, without spin–orbit coupling. In our tests against measured gaps, it erred by 0.2 eV without bias for 29 common s–p semiconductors, where r²SCAN was 0.55 too low. mBJ averaged 0.7 too low for wide-gap insulators, 0.4 for empty d shells and 1.3 for copper(I). Open d shells can be far off. VASP gives the potential and its levels, and our own scripts find the band edges."}, "values": {"band_gap_in_mBJ_in_eV": null, "excess_of_the_least_direct_gap_over_the_band_gap_in_mBJ_in_eV": null}, "structure": {"cell": {"a": 5.95, "b": 8.251, "c": 5.735}, "sites": [["La", "4c", 0.0533, 0.25, 0.4845], ["In", "4a", 0, 0, 0], ["O", "4c", 0.4552, 0.25, 0.6129], ["O", "8d", 0.1983, 0.5597, 0.696]], "relaxed_in": "r²SCAN", "starting_structure": "a measured one from the Crystallography Open Database"}, "notes_on_the_results": {"notes": ["Band gap in mBJ, by VASP, on the structure that r²SCAN gave: not settled, since the electrons did not reach self-consistency."]}, "run_times": {"this_calculation": ["VASP, mBJ ground state and band-edge search, with its SCF unconverged (20 atoms, 36 k-points): 50 min on 16 vCPUs (Intel Xeon)."]}}